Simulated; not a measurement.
{"subject": "Segregation of Ga to the coincidence interface of Cu(111) with Ru(0001)", "series": ["Guests at the coincidence interface of Cu(111) with Ru(0001), in which the guest changes", "Ga at the interfaces of Cu (fcc), in which the other material or the faces that meet changes"], "method": "Plane-wave PAW r²SCAN, at a cutoff of 450 eV, with no spin–orbit coupling, zero-point energy or entropy. The periodic cell has 139 sites and one guest for every 0.72 nm² of the interface, 9.1 Å from its images. Its size is fixed, and its second interface, whose atoms are held, is 14.7 Å away across the Cu. The learned potential PET-MAD proposed forms at the interface from 25 starts. r²SCAN relaxed 7 of those forms, mostly the likeliest to be lowest. The perfect crystal, in a cell of 108 sites, was searched likewise. The starts had the guest both on sites and in holes, and an atom that it replaces goes to the perfect crystal. A guest beside a vacancy wasn't tried, and a large one may lie lower there. Nor was it tried on the sites of the Ru or inside that, where it may lie lower. Relaxations ran to 0.015 eV/Å, looser than the program's default, on 6 k-points with a Gaussian smearing of 0.25 eV. Each energy is a single point on 35 k-points, at a smearing of 0.15 eV, with a search for lower electronic states, extrapolated to no smearing. In those the program solves a few k-points and interpolates to the rest, which isn't its default, and the search's trials take a coarser mesh. The other cells' meshes are about as dense. The other methods are such single points on r²SCAN's lowest structures, scaled to their own volume of Cu: PBEsol (360 eV, lengths × 0.9964) and RPBE (360 eV, lengths × 1.0269). Neighbours are an element's atoms up to 1.25 times as far as its nearest. A segregation energy is a form's energy less that of the guest's lowest form in the perfect crystal, so a negative one means that the interface binds it. Whether the guest would dissolve or precipitate isn't tested.", "known_errors": "In our tests on 6 cases at interfaces, twice the area moved the lowest segregation energy by 0.04 eV on average (8% of the mean size, and at most 0.11 eV), and the change in the work of separation by 0.07 eV on average (8% of the mean size, and at most 0.18 eV). Harder searches on other potentials found a form over 0.05 eV lower, in the bulk or at the interface, in none of 20 random cases, and on the faces in 4 of 20. None of those tests had a compound wire or SiO2. ", "lab_check": "Too few measurements could be compared to pass or fail our segregation energies at interfaces. Against the only one, a loosely measured enthalpy at Al's interface with Al₂O₃, r²SCAN bound the guest too weakly, by 57% of the measured size.", "clean_interface": {"method": "r²SCAN", "surface_cells_of_wire_and_partner": [13, 12], "angle_between_their_shortest_lattice_vectors_deg": 16.1, "wire_strain_percent": 0, "partner_principal_strains_percent": [-2.7, -2.7], "wire_thickness_A": 14.7, "partner_thickness_A": 8.7, "wire_atoms_in_a_full_layer": 13, "wire_atoms_added_at_the_interface": 0, "wires_outer_layers": [{"atoms": 13, "spacing_from_the_partners_first_layer_A": 2.29}], "pairs_across_the_interface": {"Cu-Ru": {"shortest_A": 2.47, "within_3.34_A": {"pairs_per_nm2": 58.4, "mean_A": 2.85}}}, "work_of_separation_J_m2": 3.27, "work_of_parting_one_layer_within_the_wire_J_m2": 3.22, "found_by": "learned potentials' searches over translations and the number of the wire's atoms, with the lowest forms relaxed in r²SCAN. The orientation and termination were chosen, and the interface was kept sharp."}, "in_the_perfect_crystal": [{"form": "in place of Cu", "r²SCAN": {"site_without_the_guest": {"neighbours": "12 Cu at a mean 2.53 Å", "Voronoi_volume_A3": 11.4}, "guest_to_neighbours_A": {"Cu": [2.55, 2.55, 2.55, 2.55, 2.55, 2.55, 2.55, 2.55, 2.55, 2.55, 2.55, 2.55]}, "guest_Voronoi_volume_A3": 11.7, "largest_move_of_the_host_A": 0.02, "guest_Bader_charge_e": 0.27}}], "at_the_interface": [{"form": "in place of Cu, 1.1 Å from the plane", "such_places_per_nm2": 4.17, "r²SCAN": {"site_without_the_guest": {"neighbours": "9 Cu at a mean 2.54 Å and 3 Ru at a mean 2.81 Å", "Voronoi_volume_A3": 12.2}, "guest_to_neighbours_A": {"Cu": [2.43, 2.44, 2.53, 2.55, 2.6, 2.61, 2.61, 2.64, 2.67], "Ru": [2.54, 2.65]}, "guest_Voronoi_volume_A3": 12.4, "largest_move_of_the_host_A": 0.11, "guest_Bader_charge_e": 0.31, "segregation_energy_eV": -0.31}}, {"form": "in place of Cu, 1.1 Å from the plane", "such_places_per_nm2": 4.17, "r²SCAN": {"site_without_the_guest": {"neighbours": "9 Cu at a mean 2.54 Å and 3 Ru at a mean 2.73 Å", "Voronoi_volume_A3": 12.2}, "guest_to_neighbours_A": {"Cu": [2.42, 2.54, 2.54, 2.58, 2.58, 2.6, 2.61, 2.63, 2.63], "Ru": [2.55, 2.72, 2.85]}, "guest_Voronoi_volume_A3": 12.4, "largest_move_of_the_host_A": 0.1, "guest_Bader_charge_e": 0.3, "segregation_energy_eV": -0.3}}, {"form": "in place of Cu, 1.1 Å from the plane", "such_places_per_nm2": 1.39, "r²SCAN": {"site_without_the_guest": {"neighbours": "9 Cu at a mean 2.54 Å and 3 Ru at a mean 2.68 Å", "Voronoi_volume_A3": 12.0}, "guest_to_neighbours_A": {"Cu": [2.48, 2.5, 2.5, 2.59, 2.6, 2.6, 2.61, 2.62, 2.62], "Ru": [2.65, 2.66, 2.68]}, "guest_Voronoi_volume_A3": 12.3, "largest_move_of_the_host_A": 0.06, "guest_Bader_charge_e": 0.29, "segregation_energy_eV": -0.29}}, {"form": "in place of Cu, 1.1 Å from the plane", "such_places_per_nm2": 4.17, "r²SCAN": {"site_without_the_guest": {"neighbours": "9 Cu at a mean 2.53 Å and 3 Ru at a mean 2.80 Å", "Voronoi_volume_A3": 12.2}, "guest_to_neighbours_A": {"Cu": [2.46, 2.46, 2.47, 2.53, 2.56, 2.64, 2.64, 2.66, 2.66], "Ru": [2.49, 2.76, 3.07]}, "guest_Voronoi_volume_A3": 12.4, "largest_move_of_the_host_A": 0.11, "guest_Bader_charge_e": 0.31, "segregation_energy_eV": -0.27}}, {"form": "in place of Cu, 1.2 Å from the plane (the roomiest site)", "such_places_per_nm2": 4.17, "r²SCAN": {"site_without_the_guest": {"neighbours": "9 Cu at a mean 2.52 Å and 1 Ru at a mean 2.47 Å", "Voronoi_volume_A3": 12.2}, "guest_to_neighbours_A": {"Cu": [2.44, 2.46, 2.51, 2.54, 2.55, 2.56, 2.62, 2.63, 2.66], "Ru": [2.46, 3.03]}, "guest_Voronoi_volume_A3": 12.5, "largest_move_of_the_host_A": 0.22, "guest_Bader_charge_e": 0.32, "segregation_energy_eV": -0.21}}, {"form": "in place of Cu, 3.2 Å from the plane", "such_places_per_nm2": 4.17, "r²SCAN": {"site_without_the_guest": {"neighbours": "12 Cu at a mean 2.53 Å", "Voronoi_volume_A3": 11.4}, "guest_to_neighbours_A": {"Cu": [2.52, 2.53, 2.53, 2.54, 2.54, 2.54, 2.54, 2.55, 2.56, 2.56, 2.58, 2.59]}, "guest_Voronoi_volume_A3": 11.7, "largest_move_of_the_host_A": 0.05, "guest_Bader_charge_e": 0.27, "segregation_energy_eV": -0.02}}, {"form": "in place of Cu, 3.3 Å from the plane (the tightest site)", "such_places_per_nm2": 1.39, "r²SCAN": {"site_without_the_guest": {"neighbours": "12 Cu at a mean 2.52 Å", "Voronoi_volume_A3": 11.3}, "guest_to_neighbours_A": {"Cu": [2.52, 2.52, 2.52, 2.52, 2.53, 2.54, 2.54, 2.54, 2.54, 2.58, 2.58, 2.58]}, "guest_Voronoi_volume_A3": 11.6, "largest_move_of_the_host_A": 0.06, "guest_Bader_charge_e": 0.28, "segregation_energy_eV": 0.03}}], "lowest_form": {"segregation_energy_eV": {"r²SCAN": -0.31, "PBEsol": -0.3, "RPBE": -0.32}, "agreement": "The methods agree on the sign. In r²SCAN, PBEsol and RPBE the interface binds the guest. They span 0.02 eV, or 6% of the largest."}, "cohesion": {"method": "The cell is parted between its two materials by 13 Å of vacuum, with a dipole correction, and relaxed. The change in the work of separation is the guest's energy on the faces less that in its lowest form at the interface (Rice and Wang's measure), so a positive one strengthens it and a negative one embrittles it. This is ideal brittle parting, with no plasticity, and it matters only as far as the guest gathers there. r²SCAN relaxed 3 of the potential's forms on the faces. The two materials stay joined at the cell's second interface.", "lab_check": "This sort missed its lab check, of the sign of a guest's effect on adhesion. With the guest in the lowest form that counted on either face, r²SCAN (in some cases r²SCAN+rVV10) had the right sign in 12 of 13 cases where it lowers a measured adhesion, and in 6 of 11 where it raises one (3 of 11 before we found values on oxides' faces unsound, and stopped counting them). With the guest kept on the wire's face those were 9 of 13 and 9 of 11. Most of the measurements are loose, and a bare face can be far more reactive than a real one.", "doubts": ["Some of these results are doubtful; see the notes after them."], "with_the_guest_on_the_face_of_the_wire": {"form": "in place of Cu, 0.2 Å beyond the outermost plane of the face of Cu", "r²SCAN": {"site_without_the_guest": {"neighbours": "9 Cu at a mean 2.52 Å"}, "guest_to_neighbours_A": {"Cu": [2.54, 2.54, 2.54, 2.54, 2.54, 2.54, 2.68, 2.69, 2.69]}, "largest_move_of_the_host_A": 0.04, "guest_Bader_charge_e": 0.19, "change_in_work_function_eV": 0.0, "segregation_energy_eV": -0.48}, "change_in_work_of_separation_eV_per_guest": {"r²SCAN": -0.17, "PBEsol": -0.17, "RPBE": -0.06}, "at_this_coverage": {"r²SCAN": {"J_m2": -0.04, "percent_of_the_clean_work": -1.2}}, "agreement": "The methods agree on the sign. In r²SCAN, PBEsol and RPBE it lowers the work of separation of the interface. They span 0.11 eV, or 65% of the largest."}, "with_the_guest_on_the_face_of_the_other_material": {"form": "added, 2.0 Å beyond the outermost plane of the face of Ru", "r²SCAN": {"guest_to_neighbours_A": {"Ru": [2.52, 2.52, 2.52]}, "largest_move_of_the_host_A": 0.07, "guest_Bader_charge_e": 0.28, "change_in_work_function_eV": -0.29, "segregation_energy_eV": -0.18}, "change_in_work_of_separation_eV_per_guest": {"r²SCAN": 0.14, "PBEsol": 0.14, "RPBE": -0.02}, "at_this_coverage": {"r²SCAN": {"J_m2": 0.03, "percent_of_the_clean_work": 1.0}}, "agreement": "In r²SCAN and PBEsol it raises the work of this parting, which isn't the easiest. In RPBE the value is within 0.05 eV of zero. They span 0.16 eV, or 114% of the largest."}, "notes_on_the_results": {"doubts": ["The clean Cu parts more easily within itself, so this isn't where the joint would break, and its own atoms may also gain by staying on the other face."]}}, "structure": {"about": "The lowest form at the interface, relaxed in r²SCAN, in Å, from the guest outwards. The interface is normal to z.", "cell": [[8.849, 2.189, 0.0], [-6.32, 6.568, 0.0], [0.0, 0.0, 23.36]], "atoms": "Ga 0.00 0.00 0.00; Cu -1.28 -2.06 -0.02; Cu 1.18 2.14 -0.07; Cu 1.30 -2.17 -0.02; Ru -0.29 1.20 2.22; Cu -0.01 -1.40 -2.12; Cu -1.29 0.81 -2.11; Cu 1.25 0.78 -2.15; Cu -1.31 2.26 0.00; Cu 2.64 -0.04 -0.15; Ru 0.32 -1.39 2.23; Cu -2.67 0.18 -0.07; Ru 2.22 0.48 2.24; Ru -2.19 -0.70 2.23; Cu -2.53 -1.36 -2.17; Cu 2.52 -1.44 -2.16; Cu -0.05 3.00 -2.11; Ru -2.79 1.88 2.22; Ru 1.63 3.02 2.23; Ru 2.84 -2.11 2.23; Ru -1.56 -3.24 2.23; Cu -1.31 -3.56 -2.12; Cu 1.20 -3.60 -2.12; Ru 0.76 0.08 4.34; Ru -0.94 3.71 2.22; Cu 1.23 -0.67 -4.20; Cu 2.44 3.00 -2.17; Cu 3.77 0.80 -2.21; Cu 3.90 -2.13 -0.05; Cu -1.29 -0.65 -4.20; Cu -2.57 2.96 -2.10; Cu -0.04 1.54 -4.19; Cu -3.85 0.81 -2.16; Cu -3.91 2.27 -0.04; Ru -1.76 0.80 4.35; Ru -1.13 -1.76 4.37; Cu -0.05 -2.85 -4.19; Ru 0.13 2.64 4.35; Cu 5.11 0.17 -0.16; Cu 2.48 1.53 -4.22; Cu -2.56 1.52 -4.19; Ru -4.67 0.07 2.24; Ru 1.39 -2.48 4.36; Cu -5.22 0.05 -0.17; Ru 4.74 -0.33 2.24; Ru 2.66 1.91 4.32; Ru 3.28 -0.66 4.32; Cu 5.03 -1.38 -2.14; Cu 2.48 -2.87 -4.19; Cu 3.75 -0.67 -4.22; Cu -2.58 -2.84 -4.20; Cu -3.83 -0.65 -4.23; Cu 1.20 3.73 -4.20; Cu -1.32 3.72 -4.19; Ru -3.66 -1.02 4.32; Ru -2.40 3.36 4.34; Cu -0.05 0.08 -6.26; Ru -4.29 1.54 4.34; Ru -5.31 2.64 2.23; Ru -0.28 1.17 6.50; Cu 6.33 -2.09 -0.04; Ru 0.35 -1.38 6.52; Cu 1.21 -2.12 -6.25; Cu -1.32 -2.12 -6.25; Cu 2.47 0.07 -6.27; Cu 1.21 2.27 -6.27; Cu -2.57 0.07 -6.27; Cu -1.32 2.26 -6.26; Cu -5.11 1.52 -4.21; Cu -6.43 2.22 -0.03; Ru 2.25 0.44 6.48; Ru -2.19 -0.65 6.50; Ru 1.61 2.99 6.50; Ru -2.82 1.90 6.50; Ru 5.82 -1.38 4.34; Ru 2.87 -2.11 6.50; Ru -1.56 -3.20 6.52; Ru -0.93 3.73 6.50; Cu 3.73 -2.13 -6.26; Cu -3.84 2.25 -6.26; Ru -4.72 0.07 6.48; Cu 5.00 0.07 -6.27; Ru 4.76 -0.28 6.48; Cu -5.11 0.07 -6.28; Ru -6.82 2.28 4.36; Cu -0.06 -1.38 -8.30; Cu 1.20 0.83 -8.33; Cu -1.32 0.81 -8.34; Ru 0.80 0.07 8.61; Cu 2.45 -1.38 -8.32; Cu -2.59 -1.40 -8.32; Ru -5.35 2.62 6.52; Ru -1.74 0.82 8.63; Ru -1.11 -1.70 8.60; Cu -0.07 3.00 -8.34; Ru 0.11 2.65 8.63; Ru 1.42 -2.52 8.60; Cu 6.25 -2.12 -6.26; Cu 1.21 -3.58 -8.30; Cu -1.34 -3.58 -8.30; Cu 3.73 0.80 -8.34; Cu 2.47 3.00 -8.32; Ru 2.63 1.89 8.61; Cu -3.84 0.79 -8.33; Cu -6.38 2.26 -6.25; Cu -2.60 2.98 -8.34; Ru 3.32 -0.67 8.61; Ru -3.66 -0.99 8.61; Ru -2.40 3.34 8.63; Ru -4.32 1.51 8.61; Cu 4.97 -1.40 -8.33; Cu 1.17 -0.60 -10.36; Ru 5.81 -1.34 8.61; Cu -1.35 -0.67 -10.38; Cu -0.07 1.56 -10.42; Cu -0.07 -2.84 -10.32; Cu 2.47 1.56 -10.41; Cu -2.58 1.52 -10.42; Cu -0.22 0.07 10.91; Cu 2.45 -2.82 -10.38; Cu 3.69 -0.64 -10.41; Cu -2.64 -2.88 -10.36; Cu 1.21 3.72 -10.37; Cu -3.86 -0.68 -10.41; Cu 2.39 0.13 10.86; Cu -1.36 3.72 -10.42; Cu -1.35 2.27 10.85; Cu 1.25 2.25 10.88; Cu -2.65 0.03 10.88; Cu 1.10 -2.00 11.00; Ru -6.87 2.27 8.60; Cu -1.40 -2.24 11.00; Cu -5.08 1.53 -10.36; Cu 3.69 -2.05 10.88; Cu -3.81 2.39 10.91; Cu 4.96 0.00 10.86; Cu -5.07 0.10 10.86; Cu 6.31 -2.23 10.91; Cu -6.27 2.28 11.00"}, "run_times": ["relaxations with the learned potential PET-MAD, which propose the guest's sites, 3 runs (108 to 139 atoms): 82 to 212 s each on 16 vCPUs (AMD EPYC).", "r²SCAN relaxation, 14 runs (108 to 139 atoms): 95 to 487 s each on 8 vCPUs (AMD EPYC, Intel Xeon).", "r²SCAN single point, with a search for lower electronic states, in the DFT code, 10 runs (108 to 139 atoms): 354 to 1,852 s each on 16 vCPUs (AMD EPYC, AMD EPYC 9755, Intel Xeon).", "PBEsol stresses of the perfect crystal, for its lattice, in the DFT code (1 atoms): 4 s on 16 vCPUs (AMD EPYC).", "PBEsol single point, with a search for lower electronic states, in the DFT code, 2 runs (108 atoms): 319 to 649 s each on 8 vCPUs (AMD EPYC, Intel Xeon).", "RPBE stresses of the perfect crystal, for its lattice, in the DFT code (1 atoms): 5 s on 16 vCPUs (AMD EPYC).", "RPBE single point, with a search for lower electronic states, in the DFT code, 2 runs (108 atoms): 466 to 507 s each on 8 vCPUs (AMD EPYC).", "PBEsol single point, with a search for lower electronic states, in the DFT code (139 atoms): 606 s on 16 vCPUs (Intel Xeon).", "PBEsol single point, with a search for lower electronic states, in the DFT code, 3 runs (139 to 140 atoms): 26 to 43 s each on one H100.", "RPBE single point, with a search for lower electronic states, in the DFT code (139 atoms): 773 s on 16 vCPUs (Intel Xeon).", "RPBE single point, with a search for lower electronic states, in the DFT code, 2 runs (139 atoms): 28 to 43 s each on one H200.", "r²SCAN relaxation, 3 runs (139 to 140 atoms): 295 to 396 s each on 16 vCPUs (AMD EPYC, Intel Xeon).", "r²SCAN relaxation (139 atoms): 15 s on one H100.", "r²SCAN single point, with a search for lower electronic states, in the DFT code, 3 runs (139 to 140 atoms): 76 to 82 s each on one H100.", "PBEsol single point, with a search for lower electronic states, in the DFT code (139 atoms): 40 s on one H200.", "RPBE single point, with a search for lower electronic states, in the DFT code, 2 runs (139 to 140 atoms): 36 to 39 s each on one H100."]}